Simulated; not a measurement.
{"formula": "NiSi3P2", "space_group": "P1", "property": "surface energy and work function", "of": {"face": "(1 0 2)", "terminations": ["3 Si, with Si at 0.17 Å beneath it as cut", "Si, with 2 P at 0.11 Å beneath it as cut"]}, "method": {"name": "r²SCAN on a slab", "program": "dft", "known_error": "In our r²SCAN tests, work functions were 0.2 eV too low on average and up to 0.7 (37 faces of 16 crystals), and five elements' mean surface energies within 21% of measurement; compounds' are untested."}, "notes": ["The slab has no spin, so any moment that Ni would take up at the face is left out.", "The surface stress is rough: in our test on one face of a metal, it went from 0.8 to 1.9 N/m with the mesh and the thickness.", "The cut breaks 4.5 Ni–Si (2.32 to 2.33 Å), 4.5 Si–P (2.25 to 2.28 Å) and 1.5 Ni–P (2.35 Å) bonds per nm², for the two new faces together.", "The slab's two sides differ, so its energy and stress are their means, and any pair of numbers is in the order of the terminations.", "The slab is bare and stoichiometric. A learned potential (PET-OMat) chose its cut and starting positions, from which r²SCAN relaxed it, with its middle held. A reconstruction may have been missed, and no other thickness was tried."], "values": {"mean_surface_energy_J_per_m2": 1.18, "work_function_eV": [4.67, 5.32], "mean_tensile_surface_stress_averaged_over_directions_N_per_m": 0.2, "outer_atoms_move_out_from_slab_middle_A": [{"Si": {"least": -0.55, "greatest": 0.12}}, {"Si": -0.63}]}, "structure": {"cell": {"a": 4.709, "b": 5.372, "c": 7.864, "alpha": 92.11, "beta": 92.93, "gamma": 108.51}, "sites": [["Ni", "1a", 0, 0, 0], ["Ni", "1a", 0.1491, 0.2833, 0.4415], ["Si", "1a", 0.1958, 0.7326, 0.8462], ["Si", "1a", 0.3063, 0.0297, 0.2472], ["Si", "1a", 0.4903, 0.2982, 0.669], ["Si", "1a", 0.7238, 0.6192, 0.1101], ["Si", "1a", 0.8249, 0.2358, 0.1997], ["Si", "1a", 0.8297, 0.8963, 0.5126], ["P", "1a", 0.3292, 0.3876, 0.9261], ["P", "1a", 0.4324, 0.6653, 0.3302], ["P", "1a", 0.6549, 0.9761, 0.7687], ["P", "1a", 0.9509, 0.5442, 0.5979]], "relaxed_in": "r²SCAN", "starting_structure": "a calculated one from the Alexandria database", "slab": {"atoms": 48, "thickness_A": 11.4, "surface_cell": {"a": 5.37, "b": 12.57, "gamma": 102.3}}}, "ground_state": {"method": "r²SCAN", "program": "dft", "energy_above_hull_meV_per_atom": 53, "magnetic_order": "none"}, "run_times": {"this_property": ["The learned potential PET-OMat, first guess at the structure, which DFT may not use (12 atoms): 8 s on 4 vCPUs (AMD EPYC).", "The learned potential PET-OMat, screening and relaxations of candidate slabs, 3 runs (at most 112 atoms): from 1.9 min (1 face) to 9.8 min (18 faces) on 16 vCPUs (AMD EPYC), summing to 15 min.", "r²SCAN relaxation in a fixed cell, 4 runs (cell with vacuum): from 74 s (48 atoms, 21 k-points, 6 steps) to 6.8 min (96 atoms, 15 k-points, 7 steps) on 16 vCPUs (Intel Xeon), summing to 12 min.", "r²SCAN single point, 8 runs: from 72 s (12 atoms, 1,150 k-points) to 5.0 min (24 atoms, 672 k-points) on 16 vCPUs (Intel Xeon), summing to 19 min.", "Together these used 12 vCPU-hours.", "These runs were for 4 cuts of its faces together."]}}